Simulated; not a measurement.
{"formula": "MnIr6Al5", "space_group": "Cmmm", "property": "magnetic moments under pressure", "method": {"name": "r²SCAN, from cells of slightly less and more volume with the shape and atoms relaxed, at 0 K", "program": "dft", "known_error": "In our tests of r²SCAN on three strongly magnetic metals, the net moment's fall with pressure was within 12% of the measured one in two of them, but three times too small in YFe₂, and in 29 crystals whose d ln m/d ln V was 1 or more, another meta-GGA found no magnetic order in half, and typically differed by a factor of two in the rest."}, "notes": ["The values leave out spin–orbit coupling.", "The remaining notes are on the crystal's structure and ground state.", "r²SCAN can give a metal moments that are too large, or that the real one lacks, and can choose the wrong order."], "caution": "The crystal's structure or ground state is in some doubt; see the notes after the results.", "values": {"log_moment_slope_with_log_volume": 0.31, "hydrostatic_bulk_modulus_GPa": 245}, "structure": {"cell": {"a": 4.243, "b": 12.729, "c": 6.007}, "sites": [["Mn", "2a", 0, 0, 0], ["Ir", "4l", 0, 0.5, 0.2553], ["Ir", "8n", 0, 0.1686, 0.2513], ["Al", "2d", 0, 0, 0.5], ["Al", "4i", 0, 0.3355, 0], ["Al", "4j", 0, 0.3332, 0.5]], "relaxed_in": "r²SCAN", "starting_structure": "a calculated one from the Alexandria database"}, "ground_state": {"method": "r²SCAN", "program": "dft", "energy_above_hull_meV_per_atom": 0, "magnetic_order": "ferromagnetic", "kind_of_order_is_decided_in_this_method": false}, "notes_on_the_results": {"notes": ["With 2% less and more volume (steps of 0.02 in ln V), and the shape and atoms relaxed, in the same magnetic order, the pressure changes by +5.13 and −4.68 GPa, which is a bulk modulus of 245 GPa. Each 1% of volume changes a by 0.33%, b by 0.33% and c by 0.34%.", "The integral of the spin density's size, which is 0.42 μB per atom, changes by −0.64% when squeezed and by +0.61% when stretched, so d ln m/d ln V is 0.31. The net moment changes by −0.018 and +0.016 μB per formula unit.", "The remaining notes are on the crystal's structure and ground state.", "The magnetic order is undecided, since the lowest states are too close to rank with confidence."]}, "run_times": {"this_property": ["r²SCAN relaxation in a fixed cell, 6 runs (12 atoms, 540 k-points, spin-polarised): from 35 s (1 step) to 83 s (2 steps) on 16 vCPUs (Intel Xeon), summing to 4.8 min."]}}